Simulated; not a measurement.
{"material": "amorphous Si₅₉Sr₂₃Ca₁₈ oxide", "family": "silicate glasses and oxynitrides", "design": {"base": "Si", "second": "Sr", "second_percent": 23, "third": "Ca", "third_percent": 18, "fourth": null, "fourth_percent": 0, "nitrogen": 0}, "nominal_atomic_percent": {"Ca": 6.95, "O": 61.39, "Si": 22.78, "Sr": 8.88}, "method": "One cell of this glass, which learned potentials quenched from the melt and DFT then relaxed. One cell's values scatter about the glass's. Springs kept the hot anions from pairing. So fast a quench leaves more disorder than a real glass has, and the composition may really crystallise or unmix. VASP then calculated the cells in r²SCAN+rVV10 at one k-point, without spin. A cell counts as relaxed if no force is over 0.15 eV/Å. A learned potential proposes how the ions follow a strain or a field, and directions in which it slides are pinned. That can leave one cell's modulus a fifth too high. The moduli are Voigt's averages, an upper bound. Neighbours are counted within 1.32 times the cation's usual distance to its three nearest anions, and their means are over the cations. The mean bond length averages each kind of bond's median. The formation energy is from the elements' crystals and molecules, whose runs had their own cutoff and k-meshes, with no correction. The electrons' responses are plain r²SCAN's. The spectrum is of independent electrons on a finer mesh, with the empty bands raised by HSE06's shift. Tauc's line is fitted where α is 30,000 to 200,000 per cm, and no gap is given where it ends well below the cells' lowest transitions. The index is at 633 nm, from ε∞ in a finite field, with that spectrum's dispersion.", "check_against_measurements": {"summary": "Against measurements on dense films and bulk glasses of oxides and oxynitrides, this method's mean error, and its root-mean-square error in a change, were: density 1% low and 5% (45 cases); Young's modulus 18% low and 21% (29 cases); index 1% high and 3% (34 cases); dielectric constant κ 3% low and 37% (76 cases); Tauc gap 13% low and 23% (31 cases, and 1 with no value). Over amorphous materials of all sorts, they were 1% high and 2% for 50 bond lengths, and 1% high and 13% for 53 coordination numbers. No formation energy or thermal conductivity was compared.", "properties": {"density": {"bar": "met", "least_change_taken_as_resolved": "12%"}, "Young's modulus": {"bar": "missed, with an error in a change of 21% (23% among films), against a bar of 11% and 64% for predicting no change", "least_change_taken_as_resolved": "26%"}, "refractive index": {"bar": "missed, with an error in a change of 4.1% among films, against a bar of 3.5% and 19% for predicting no change", "least_change_taken_as_resolved": "7%"}, "dielectric constant κ": {"bar": "missed, with an error in a change of 37% (45% among films), against a bar of 15% and 90% for predicting no change", "least_change_taken_as_resolved": "57%"}, "Tauc gap": {"bar": "missed, with an error in a change of 23%, against a bar of 9% and 39% for predicting no change", "least_change_taken_as_resolved": "26%"}, "mean bond length": {"bar": "missed, with an error in a change of 2.7% among films, against a bar of 2% and 22% for predicting no change", "least_change_taken_as_resolved": "4%"}, "mean coordination number": {"bar": "missed, with an error in a change of 13% (15% among films), against a bar of 10% and 69% for predicting no change", "least_change_taken_as_resolved": "17%"}}}, "atoms_in_the_cell": {"Ca": 7, "O": 62, "Si": 23, "Sr": 9}, "density_g_per_cm3": 3.117, "youngs_modulus_gpa": 59.306, "mean_coordination": 4.974, "mean_bond_length_angstrom": 2.089, "formation_energy_ev_per_atom": -3.161, "bulk_modulus_gpa": 38.723, "shear_modulus_gpa": 23.823, "failures": [], "structure_from_the_learned_potential": {"cubic_cell_side_angstrom": 11.455, "positions_angstrom": {"Ca": [[10.28, 9.008, 8.48], [0.44, 4.943, 4.153], [7.695, 3.963, 6.667], [0.893, 8.072, 3.169], [1.599, 7.857, 6.728], [0.93, 6.188, 9.776], [3.721, 4.962, 1.591]], "O": [[0.456, 3.682, 2.125], [9.68, 4.557, 7.915], [5.403, 11.244, 2.158], [4.758, 1.956, 7.638], [4.216, 7.233, 3.805], [0.073, 2.846, 4.896], [6.163, 5.214, 3.315], [10.048, 10.647, 0.209], [2.94, 11.263, 10.49], [8.807, 5.377, 3.728], [8.278, 9.556, 6.598], [0.545, 4.151, 9.105], [2.062, 4.642, 0.106], [7.532, 6.274, 1.448], [2.022, 6.426, 5.036], [6.776, 3.289, 8.597], [1.161, 10.115, 0.681], [4.798, 3.071, 2.63], [5.645, 0.268, 10.572], [6.627, 7.464, 10.82], [9.815, 2.745, 9.816], [0.566, 10.083, 4.332], [2.027, 0.07, 6.064], [11.057, 2.314, 7.524], [9.006, 6.989, 8.907], [7.91, 10.251, 1.681], [6.564, 9.008, 8.459], [7.204, 10.907, 4.109], [3.323, 11.294, 3.912], [8.24, 1.17, 0.534], [6.017, 8.87, 2.964], [6.744, 0.086, 7.626], [5.582, 4.958, 0.229], [4.695, 9.192, 10.299], [11.224, 6.833, 7.677], [2.627, 6.552, 8.308], [4.513, 2.899, 10.083], [8.704, 10.509, 9.042], [11.008, 5.447, 0.321], [2.899, 0.375, 1.539], [11.198, 8.522, 10.512], [3.335, 9.182, 5.668], [6.219, 3.247, 5.01], [4.772, 11.377, 5.943], [3.904, 4.699, 4.404], [0.96, 1.297, 0.144], [3.568, 9.292, 2.226], [8.132, 7.859, 4.367], [7.935, 3.634, 2.004], [4.42, 6.518, 6.313], [4.427, 4.514, 7.995], [4.295, 10.911, 8.399], [10.72, 8.556, 1.671], [1.518, 6.035, 2.241], [5.169, 6.922, 8.791], [10.721, 7.013, 4.453], [8.901, 6.185, 6.263], [0.281, 9.709, 6.964], [9.043, 2.386, 5.802], [4.878, 7.137, 1.301], [9.811, 0.542, 2.535], [10.854, 0.45, 5.674]], "Si": [[0.859, 4.971, 1.173], [4.472, 10.821, 10.024], [5.288, 3.916, 3.907], [3.34, 10.749, 5.463], [3.834, 10.91, 2.457], [5.149, 0.419, 7.429], [9.159, 6.7, 4.688], [7.642, 10.155, 7.924], [4.653, 8.123, 2.55], [4.093, 6.091, 7.914], [6.679, 10.354, 2.725], [9.026, 11.406, 1.227], [6.152, 6.388, 0.519], [7.636, 5.076, 2.622], [0.588, 10.763, 5.81], [5.178, 3.2, 8.667], [5.758, 8.18, 9.596], [10.652, 3.438, 8.654], [10.616, 2.074, 5.976], [9.74, 6.2, 7.727], [3.59, 6.208, 4.925], [1.906, 0.036, 0.26], [11.151, 9.436, 0.399]], "Sr": [[5.895, 2.354, 0.561], [7.96, 1.257, 9.563], [0.745, 1.296, 3.094], [9.301, 7.134, 11.366], [10.032, 2.955, 0.687], [2.164, 2.68, 9.949], [6.183, 8.611, 5.612], [9.473, 9.874, 4.356], [7.841, 1.817, 3.853]]}}, "structure_relaxed_by_dft": {"cubic_cell_side_angstrom": 11.298, "positions_angstrom": {"Ca": [[10.323, 9.096, 8.719], [0.636, 4.712, 4.203], [7.559, 4.104, 6.444], [0.936, 7.783, 3.411], [1.663, 8.009, 6.74], [0.999, 6.32, 9.759], [3.685, 4.794, 1.462]], "O": [[0.474, 3.554, 2.075], [9.528, 4.702, 7.676], [5.44, 11.054, 2.154], [4.65, 1.893, 7.528], [3.956, 7.066, 3.619], [0.032, 2.669, 4.805], [5.745, 5.031, 3.174], [9.963, 10.415, 0.161], [2.812, 10.808, 10.119], [8.228, 5.165, 4.05], [8.343, 9.44, 6.446], [0.451, 4.376, 8.974], [1.974, 4.667, 0.031], [7.401, 6.075, 1.534], [1.928, 6.416, 5.129], [6.617, 3.404, 8.346], [1.2, 10.28, 0.936], [4.452, 2.847, 2.638], [5.504, 0.117, 10.26], [6.636, 7.291, 10.674], [9.558, 2.937, 9.672], [0.522, 9.486, 4.933], [2.01, 0.185, 5.823], [10.94, 2.424, 7.47], [8.978, 7.043, 9.006], [7.854, 9.993, 1.604], [6.628, 8.852, 8.292], [7.141, 10.569, 4.088], [3.092, 11.134, 3.597], [8.098, 1.095, 0.424], [5.92, 8.6, 2.867], [6.671, 0.061, 7.339], [5.588, 4.738, 0.163], [4.63, 8.871, 9.968], [11.053, 7.045, 7.558], [2.704, 6.662, 8.25], [4.439, 2.796, 9.948], [8.635, 10.527, 8.88], [10.765, 5.43, 0.48], [3.208, 0.5, 1.157], [0.044, 8.363, 10.67], [3.433, 9.129, 5.437], [5.971, 3.16, 4.975], [4.689, 0.14, 5.601], [3.592, 4.54, 4.415], [1.094, 1.396, 11.176], [3.563, 9.164, 1.971], [8.132, 7.782, 4.092], [7.691, 3.437, 2.154], [4.423, 6.385, 6.161], [4.11, 4.399, 7.906], [4.255, 10.606, 8.027], [10.707, 8.632, 1.965], [1.567, 5.881, 2.286], [5.348, 6.651, 8.547], [10.519, 6.492, 4.316], [8.617, 6.45, 6.29], [0.644, 9.958, 7.518], [8.856, 2.336, 5.847], [4.781, 6.932, 1.166], [9.687, 0.513, 2.457], [10.656, 0.366, 5.785]], "Si": [[0.831, 4.903, 1.19], [4.369, 10.484, 9.665], [4.954, 3.724, 3.888], [3.295, 10.688, 5.186], [3.834, 10.769, 2.221], [5.077, 0.399, 7.154], [8.958, 6.55, 4.649], [7.652, 10.044, 7.736], [4.529, 7.931, 2.402], [4.071, 6.013, 7.775], [6.646, 10.052, 2.681], [8.913, 11.211, 1.141], [6.105, 6.184, 0.476], [7.309, 4.883, 2.716], [0.615, 10.64, 6.083], [5.048, 3.165, 8.517], [5.831, 7.951, 9.375], [10.434, 3.608, 8.52], [10.433, 2.012, 5.968], [9.586, 6.373, 7.679], [3.46, 6.112, 4.854], [2.002, 0.123, 0.074], [11.171, 9.379, 0.624]], "Sr": [[5.631, 2.031, 0.59], [7.778, 1.388, 9.301], [0.828, 1.301, 2.941], [9.184, 7.199, 0.181], [9.723, 3.032, 0.722], [2.093, 2.815, 9.516], [6.248, 8.438, 5.518], [9.478, 9.748, 4.215], [7.606, 1.659, 3.961]]}}, "run_times": ["melt and quench on the learned potential PET-MAD-S 1.6 (with VASP's single points, to correct its pressure), 5 runs (101 atoms): 7,152 to 7,982 s each on 4 vCPUs (AMD EPYC).", "r²SCAN+rVV10 relaxation in VASP, 6 runs (101 atoms): 287 to 1,541 s each on 16 vCPUs (AMD EPYC, Intel Xeon).", "r²SCAN response to a field in VASP, 4 runs (101 atoms): 1,671 to 2,883 s each on 16 vCPUs (AMD EPYC).", "r²SCAN+rVV10 force constants in VASP, 4 runs (101 atoms): 748 to 1,054 s each on 16 vCPUs (AMD EPYC).", "r²SCAN+rVV10 elastic constants in VASP, 6 runs (101 atoms): 783 to 1,228 s each on 16 vCPUs (AMD EPYC, Intel Xeon).", "HSE06 levels in VASP, 4 runs (101 atoms): 195 to 276 s each on 16 vCPUs (AMD EPYC).", "r²SCAN optical spectrum in VASP, 4 runs (101 atoms): 555 to 1,266 s each on 16 vCPUs (AMD EPYC).", "melt and quench on the learned potential PET-MAD-S 1.6 (101 atoms): 3,218 s on 4 vCPUs (Intel Xeon)."]}